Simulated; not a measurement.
{"formula": "KInSiF6", "space_group": "P312", "property": "Bader charges", "method": {"name": "r²SCAN, with Bader's analysis of the density", "program": "our DFT code", "known_error": "In our tests on over 100 crystals, our DFT code's and VASP's mean charges of an element differed by 0.01 e in the median, and by about 0.3 e at most, in perchlorates, where our DFT code's match a calculation with all the electrons."}, "notes": ["A Bader charge is not an oxidation state: in a salt it's usually smaller, and in an alloy it also counts how the atoms share the space.", "Our own script averages the atoms' charges, and gives any maximum of the density on a bond between two like atoms of a non-metal or metalloid to those atoms.", "The remaining notes are on the crystal's structure and ground state.", "The gap of a halide in r²SCAN is typically 25 to 35% too narrow, by our tests."], "structure": {"cell": {"a": 6.036, "c": 4.988}, "sites": [["K", "1a", 0, 0, 0], ["In", "1d", "1/3", "2/3", 0.5], ["Si", "1e", "2/3", "1/3", 0], ["F", "6l", 0.4367, 0.1017, 0.8042]], "relaxed_in": "r²SCAN", "starting_structure": "a calculated one from the Alexandria database"}, "values": {"mean_charges_e": {"K": 0.9, "In": 0.98, "Si": 3.41, "F": -0.88}, "mean_basin_volumes_Å3": {"K": 19.7, "In": 33.4, "Si": 2.3, "F": 15.9}}, "ground_state": {"method": "r²SCAN", "program": "our DFT code", "energy_above_hull_meV_per_atom": 72, "magnetic_order": "none"}, "notes_on_the_results": {"notes": ["The basins leave out 4% of the cell, where the density is under 0.001 electrons per bohr³."]}, "run_times": {"this_property": ["Our DFT code, r²SCAN single point with Bader charges (9 atoms, 288 k-points): 29 s on 4 vCPUs (Intel Xeon)."]}}